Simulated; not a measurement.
{"formula": "TiRh3", "space_group": "Pm-3m", "property": "the elastic constants, and the bulk, shear and Young's moduli, in a hybrid", "method": {"name": "small strains in a hybrid, starting from the crystal as relaxed in B3LYP", "program": "dft", "run_in": "B3LYP", "as_run": ["The DFT code strained the relaxed crystal in B3LYP. Its stresses are corrected for a coarse k-mesh by runs of r²SCAN. r²SCAN has next to no gap there, so that correction is rough. With unscreened exchange a metal's shear constants may be further off."], "in_general": "The crystal is strained slightly along each independent direction, in the hybrid that relaxed it and its own magnetic order. Each cell's atoms are relaxed on a coarse k-mesh, and r²SCAN's change of stress on a fine one corrects for that, except in a magnetic or correlated insulator, or where a strain nearly closes r²SCAN's gap. The moduli are Hill's means at 0 K. The DFT code relaxes the crystal and each strained cell's atoms, and gives the stresses. Our own scripts combine them and fit the constants.", "caveats": ["Those differ slightly, which adds to the error of any difference between the runs, and can by itself fail a check."]}, "caution": "Some of these results are doubtful; see the notes after them.", "structure": {"cell": {"a": 3.856}, "sites": [["Ti", "1a", 0, 0, 0], ["Rh", "3c", 0, 0.5, 0.5]], "relaxed_in": "B3LYP", "starting_structure": "a measured one from the Crystallography Open Database"}, "values": {"bulk_modulus_in_GPa": 233, "shear_modulus_in_GPa": 135, "Young's_modulus_in_GPa": 339}, "notes_on_the_results": {"notes": ["The DFT code strained the relaxed crystal in B3LYP. Its stresses are corrected for a coarse k-mesh by runs of r²SCAN. r²SCAN has next to no gap there, so that correction is rough. With unscreened exchange a metal's shear constants may be further off.", "Elastic constants in GPa (atoms relaxed under strains of about 2%): C₁₁ = 369, C₁₂ = 165, C₄₄ = 163.", "A polycrystal, by Hill's mean: bulk modulus 233 GPa, shear modulus 135 GPa, Young's modulus 339 GPa, Poisson's ratio 0.26.", "With 686 k-points on the coarse mesh in place of 500, the bulk and shear moduli are 234 and 133 GPa, and single strains' stiffnesses move by up to 2%.", "Held at the hybrid's lattice and not its own, and with its atoms relaxed, r²SCAN gives a bulk modulus of 221 GPa and a shear modulus of 127 GPa."], "on_the_method": {"caveats": ["With 686 k-points on the coarse mesh in place of 500, the bulk and shear moduli are 234 and 133 GPa, and single strains' stiffnesses move by up to 2%."]}}, "run_times": {"this_calculation": ["r²SCAN relaxation in a fixed cell for the elastic constants, 3 runs (4 atoms, 19×19×19 k-mesh, 1 step): 5 to 15 s each on 16 vCPUs (AMD EPYC), summing to 31 s.", "B3LYP relaxation in a fixed cell for the elastic constants, 2 runs (4 atoms, 500 k-points, 1 step): 51 to 59 s each on 16 vCPUs (AMD EPYC).", "r²SCAN single point for the elastic constants, 4 runs (4 atoms): from 6 s (500 k-points) to 7 s (686 k-points) on 4 vCPUs (Intel Xeon), summing to 26 s.", "r²SCAN single point for the elastic constants, 2 runs (4 atoms, 19×19×19 k-mesh): 6 to 9 s each on 16 vCPUs (AMD EPYC).", "B3LYP single point for the elastic constants, 2 runs (4 atoms, 686 k-points): 73 to 77 s each on 16 vCPUs (Intel Xeon).", "Together these used 83 vCPU-minutes."]}}